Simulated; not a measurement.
{"formula": "Cs2BO2(OH)", "space_group": "Pnma", "property": "relaxed structure and formation energy", "method": {"name": "r²SCAN", "program": "dft", "known_error": "On oxides and halides in our tests, it missed measured formation enthalpies by 0.07 eV per atom and volumes by 1% on average. Its competing phases and elements may have used any of our builds. Put on one zero, their energies agreed within 0.13 meV per atom in nine of ten, but about one magnetic run in fifty ended in another state."}, "notes": ["A learned potential took the relaxation's first steps, and DFT finished it. No distortion of lower symmetry was looked for, except any that an order of spins or orbitals brings, so the crystal may be unstable against one.", "The hull is built from a list of measured and predicted phases of these elements, in the same method. Most of those were relaxed by a learned potential and then loosely by DFT, which in a few left the potential's cell as it was.", "A label such as Cs1 counts that element's sites, in the structure's order.", "The formation energy is relative to bcc Cs, H₂ molecules, α-rhombohedral B and O₂ molecules.", "Our list of phases has no other structure of this formula, so none was compared.", "The gap in r²SCAN is typically 20 to 30% too narrow, by our tests."], "structure": {"cell": {"a": 9.633, "b": 4.716, "c": 11.539}, "sites": [["Cs", "4c", 0.0707, 0.25, 0.1173], ["Cs", "4c", 0.1648, 0.25, 0.441], ["H", "4c", 0.4418, 0.25, 0.769], ["B", "4c", 0.1556, 0.25, 0.7575], ["O", "4c", 0.0295, 0.25, 0.6859], ["O", "4c", 0.1405, 0.25, 0.874], ["O", "4c", 0.2762, 0.25, 0.6972]], "relaxed_in": "r²SCAN", "before_relaxation": {"source": "a guess, made by putting other elements into another crystal's structure, and relaxing or resizing it with learned potentials", "space_group": "Pnma", "cell": {"a": 9.677, "b": 4.672, "c": 11.61}, "sites": [["Cs", "4c", 0.0722, 0.25, 0.1184], ["Cs", "4c", 0.1667, 0.25, 0.4446], ["H", "4c", 0.4414, 0.25, 0.7699], ["B", "4c", 0.1541, 0.25, 0.7594], ["O", "4c", 0.0297, 0.25, 0.6867], ["O", "4c", 0.1368, 0.25, 0.875], ["O", "4c", 0.2756, 0.25, 0.7015]]}}, "values": {"formation_energy_eV_per_atom": -1.995, "energy_above_hull_meV_per_atom": 0, "cohesive_energy_eV_per_atom": 4.63, "band_gap_eV": 3.74, "gap_is_direct": true, "least_direct_gap_eV": 3.74, "density_g_per_cm3": 4.13, "volume_Å3_per_atom": 18.72, "magnetic_order": "none", "dimensions_of_bonding": 3, "is_polar": false, "nearest_neighbours_Å": {"H–O": 0.99, "B–O": 1.35, "Cs–O": 2.89}, "neighbours": {"Cs1": "7 O at 2.89 to 3.41 Å", "Cs2": "6 O (3 at 3.11, 1 at 3.15 and 2 at 3.35 Å) [2 more O at 3.71 Å]", "H": "1 O at 0.99 Å, facing 1 O at 1.80 Å (O–H···O 176°)", "B": "3 O (2 at 1.35 and 1 at 1.47 Å)", "O1": "1 H at 0.99 Å, 1 B at 1.47 Å and 5 Cs (1 at 3.11, 2 at 3.35 and 2 at 3.41 Å)", "O2": "1 B at 1.35 Å and 5 Cs (1 at 2.89, 2 at 3.11 and 2 at 3.12 Å)", "O3": "1 B at 1.35 Å and 3 Cs (2 at 2.93 and 1 at 3.15 Å)"}, "shortest_distances_of_other_pairs_Å": {"Cs–B": 3.52, "Cs–Cs": 3.84}, "lowest_mixture_of_other_formulas": [{"formula": "CsBO2", "space_group": "R-3c", "share_of_atoms": 0.571, "formation_energy_eV_per_atom": -2.429, "structure_is_from": "the Materials Project"}, {"formula": "CsOH", "space_group": "Cmc2_1", "share_of_atoms": 0.429, "formation_energy_eV_per_atom": -1.405, "structure_is_from": "the Materials Project"}], "energy_above_that_mixture_meV_per_atom": -5}, "notes_on_the_results": {"notes": ["The relaxed crystal is itself among the listed phases, one built by analogy with a form of Na₂HBO₃.", "No moments survive from a start with parallel spins.", "The band gap is direct, at Γ."]}, "run_times": {"relaxation_and_ground_state": ["The learned potential PET-MAD, first guess at the structure, which DFT may not use (28 atoms): 12 s on 4 vCPUs (AMD EPYC).", "r²SCAN single point (28 atoms, 16 k-points, spin-polarised): 26 s on 4 vCPUs (Intel Xeon).", "r²SCAN single point (28 atoms, 72 k-points): 7 s on 16 vCPUs (AMD EPYC).", "r²SCAN relaxation (28 atoms, 16 k-points, 6 steps): 7 s on 16 vCPUs (AMD EPYC).", "r²SCAN single point with band energies (28 atoms, 16 k-points, bands at 58 k-points): 18 s on 16 vCPUs (AMD EPYC).", "r²SCAN single point with band energies (28 atoms, 16 k-points, bands at 4 k-points): 24 s on 4 vCPUs (Intel Xeon).", "Together these used 13 vCPU-minutes."]}}